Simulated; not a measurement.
{"formula": "BeP2", "space_group": "P4_12_12", "property": "Pockels effect", "method": {"name": "r²SCAN perturbation theory for χ⁽²⁾, the Raman tensors, the Born charges and the vibrations at Γ, in a clamped cell at 0 K and at low optical frequency", "program": "The DFT code, with our own scripts for combining those by Veithen, Gonze and Ghosez's formula", "known_error": "In our tests on ten bulk crystals with gaps over 1.5 eV in r²SCAN, a main entry was typically 16% from the measured one and 0.6 to 1.3 times it, but three or four times off against films of AlN and GaN, and other entries were rougher."}, "notes": ["r is in Voigt's notation, with x, y and z along a, b and c. Symmetry gives the entries that aren't listed, and all change sign in the inverted crystal.", "Each largest value is over all polarisations of the light and directions of the field. The field's sense, which isn't given, is the one that makes r positive, and its parts' signs follow that.", "A field E changes the refractive index n by −n³rE/2.", "The remaining notes are on the crystal's structure and ground state.", "The gap in r²SCAN is typically 20 to 30% too narrow, by our tests."], "structure": {"cell": {"a": 4.798, "c": 17.114}, "sites": [["Be", "8b", 0.1467, 0.343, 0.303], ["P", "8b", 0.0083, 0.9827, 0.6257], ["P", "8b", 0.1696, 0.6798, 0.0525]], "relaxed_in": "r²SCAN", "starting_structure": "a guess, made by putting other elements into another crystal's structure, and relaxing or resizing it with learned potentials"}, "values": {"largest_r_pm_per_V": 0.04, "largest_n3r_pm_per_V": 1.04, "largest_n3r_over_the_permittivity_along_the_field_pm_per_V": 0.12, "of_the_largest_r": {"light_polarised": "at θ = 45° from z, at any φ", "field": "at θ = 90° from z and at the light's φ plus 90°", "electrons_part_pm_per_V": 0.0, "ions_part_pm_per_V": 0.04, "clamped_permittivity_along_the_field": 8.96, "vibrations_that_give_most": [{"frequency_cm-1": 559, "part_pm_per_V": 0.04, "kinetic_energy": "80% on Be and 20% on P"}, {"frequency_cm-1": 617, "part_pm_per_V": -0.04, "kinetic_energy": "78% on Be and 22% on P"}, {"frequency_cm-1": 137, "part_pm_per_V": -0.02, "kinetic_energy": "94% on P"}]}, "r_pm_per_V": {"r41": -0.04}, "electrons_parts_pm_per_V": {"r41": 0.0}, "ions_parts_pm_per_V": {"r41": -0.04}, "refractive_indices_for_light_polarised": {"across c": 2.944, "along c": 2.835}}, "ground_state": {"method": "r²SCAN", "program": "dft", "energy_above_hull_meV_per_atom": 22, "magnetic_order": "none"}, "notes_on_the_results": {"notes": ["The electrons' response keeps r²SCAN's own gap, which is about 1.6 eV on its k-mesh, though a mesh can miss the band edges. The cell is clamped, as above its acoustic resonances, so the part that a piezoelectric strain adds is left out.", "The product n³r is largest for about the same light and field as r.", "The ratio of n³r to the clamped permittivity along the field is largest for about the same light and field as r.", "The remaining notes are on the crystal's structure and ground state.", "The crystal lies 22 meV per atom above another structure of this formula, one from the Materials Project in space group C2/c."]}, "run_times": {"this_property": ["r²SCAN DFPT Raman tensors and χ⁽²⁾ with their ground state (24 atoms, 50 k-points, 192-point k-mesh for the density and further k-points of its own for the field's response): 3.0 min on 16 vCPUs (AMD EPYC).", "r²SCAN DFPT Γ-point phonons, permittivity and Born charges with their ground state (24 atoms, 36 k-points, further k-points of its own for the field's response): 62 s on 16 vCPUs (AMD EPYC).", "Together these used 65 vCPU-minutes."]}}